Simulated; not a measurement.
{"property": "XPS core-level shifts at a defect", "host": "α-Al₂O₃", "formula": "Al2O3", "space_group": "R-3c", "defect": "F on a site of O next to a vacancy of Al", "symbol": "F_O–v_Al(-2)", "charge": -2, "series": ["Core-level shifts of F in α-Al₂O₃", "Core-level shifts of the host's atoms around a guest on a site of O next to a vacancy of Al in α-Al₂O₃"], "method": "Every value is calculated by DFT, and not measured, in the plane-wave PAW program VASP 6.6.1. The cell has 190 sites, on a lattice from r²SCAN in our DFT code, with one mean-value k-point, a cutoff of 410 eV and the PAW files Al_GW, F and O. The start is the lowest state of this charge in an earlier search of many sites, shapes and spins, in r²SCAN and HSE06. Its relaxation is in the meta-GGA r²SCAN, as a closed shell. That state's bonds, charges and core levels are used to choose at most three atoms, within 5.5 Å of the defect. On that structure, r²SCAN, the screened hybrid HSE06 and the GGA PBEsol give each one's binding energy as the difference of two total energies (ΔSCF), without and with a whole core hole. Its electron leaves the cell, the valence electrons relax, and the atoms and the other core electrons are held. The hole has no spin, and there is no spin–orbit coupling. Such an energy holds a constant of the PAW file, so only its shift is given, from a reference in the same supercell. Our own code aligns each cell with the perfect one by its far atoms' core levels, and takes out the potential of a charged defect's images, as Kumagai and Oba's point charges (Phys. Rev. B 89, 195205) in the crystal's calculated static permittivity. Bader charges are from critic2, with the smooth valence density summed in the whole density's basins, so they can differ from all-electron ones. The warm-ups start from neutral atoms' density, which in a charged cell draws a harmless warning from VASP's mixer (BRMIX).", "definitions": "A positive shift is to a higher binding energy. It's that between two peaks of one sample, with one Fermi level, in the limit of few defects. A defect that moves the Fermi level also moves all the peaks together, which isn't counted. A charged defect's own potential is counted, with no screening by free carriers or by a nearby defect of the other sign. The initial-state part is from the Kohn–Sham core level in the ground state, and the screening part is the rest, which is negative where the electrons screen the hole better than at the reference. The final state is the one that an SCF with a closed shell reached, and there are no satellites, widths or intensities. Few atoms lie beside a dilute defect, so a shift doesn't show that its peak could be seen. A small v is a vacancy.", "lab_check": "This method missed its lab check, whose mark was a mean miss of 25%. On 36 shifts of a host's atom with one or two known bonds changed, r²SCAN's mean miss was 0.63 eV, or 56% of the measured shifts' mean size (59% in HSE06 and 52% in PBEsol). Of the 34 that were measured at 0.3 eV or more, it gave 33 the right sign and 1 almost no shift, but it gave the smaller shift of Si–H in silicon the wrong sign. All are lines of O, C, Si, Ge or As, so no metal's line was checked, and none was measured at a lone defect in a bulk crystal. They are of the same bond at a surface, at an interface or in a film, where its strain, screening and charge differ. Our shift was too large in 13 of the 14 where our defect was charged (mostly O–H), and too small in 15 of the 22 where it was neutral. On 6 shifts between two forms of a guest, mostly in heavily doped or implanted samples, r²SCAN's mean miss was 2.55 eV (89%), with every sign right. Most of that miss is from two shifts in SiO₂ between forms of opposite charge, which it made about 2.5 times too large.", "known_error": "In our tests in r²SCAN, a cell about twice as large moved 35 shifts at 16 charged defects by a mean 0.02 eV (1.5% of their mean size) and at most 0.08, and 12 shifts at 6 neutral ones by a mean 0.04 eV (6%) and at most 0.15, at a deep defect in silicon. A cutoff of 600 eV with harder PAW files for the light elements moved 20 shifts by a mean 0.01 eV (0.7%). Like atoms' core levels in the perfect cells differ by up to 0.04 eV, and mostly by under 0.01, so a shift of under 0.1 eV means little. Searching 61 defects again, with three times the random moves, found a lower state at 7 of their 183 stable charges (4%).", "notes": ["In our tests on a few gas molecules, the frozen core of this PAW file for Al put two Al 2p shifts a mean 0.15 eV (12%) off all-electron ΔSCF's in PySCF."], "lines": [{"line": "F 1s", "atom": "F2", "which": "the defect's own F", "neighbours_in_r²SCAN": "3 Al at 1.87 to 2.09 Å", "Bader_charge_in_r²SCAN_e": -0.92, "against": "the line of F_O(+1) in the same crystal", "shift_eV": {"r²SCAN": -1.37, "HSE06": -1.35, "PBEsol": -1.34}, "agreement_between_methods": "The three methods agree on the sign. They span 0.03 eV, or 2% of their mean size.", "parts_in_r²SCAN_eV": {"initial_state": -1.59, "screening": 0.22}, "alignment_and_images_included_in_r²SCAN_eV": -1.06, "reference_sites_in_r²SCAN": [{"neighbours": "4 Al at 1.94 to 2.18 Å", "Bader_charge_e": -0.94}]}, {"line": "Al 2p", "atom": "Al12", "which": "the Al whose bonds the defect changes most, or one of several such, which is on or near a site of its own, 2.1 Å from the nearest part of the defect", "neighbours_in_r²SCAN": "5 O at 1.84 to 1.93 Å and 1 F at 2.09 Å", "Bader_charge_in_r²SCAN_e": 2.51, "against": "the line of Al in the perfect crystal", "shift_eV": {"r²SCAN": -0.73, "HSE06": -0.72, "PBEsol": -0.7}, "agreement_between_methods": "The three methods agree on the sign. They span 0.03 eV, or 4% of their mean size.", "parts_in_r²SCAN_eV": {"initial_state": -0.8, "screening": 0.07}, "alignment_and_images_included_in_r²SCAN_eV": -0.7, "reference_sites_in_r²SCAN": [{"neighbours": "6 O at 1.86 to 1.97 Å", "Bader_charge_e": 2.51}]}, {"line": "O 1s", "atom": "O16", "which": "the O whose bonds the defect changes most, or one of several such, which is on or near a site of its own, 2.1 Å from the nearest part of the defect", "neighbours_in_r²SCAN": "3 Al at 1.76 to 1.84 Å", "Bader_charge_in_r²SCAN_e": -1.64, "against": "the line of O in the perfect crystal", "shift_eV": {"r²SCAN": -1.69, "HSE06": -1.69, "PBEsol": -1.65}, "agreement_between_methods": "The three methods agree on the sign. They span 0.04 eV, or 2% of their mean size.", "parts_in_r²SCAN_eV": {"initial_state": -1.89, "screening": 0.2}, "alignment_and_images_included_in_r²SCAN_eV": -0.67, "reference_sites_in_r²SCAN": [{"neighbours": "4 Al at 1.86 to 1.97 Å", "Bader_charge_e": -1.67}]}], "structure_in_r²SCAN": {"shape": "One Al lies between the sites, with 6 O at 1.91 to 1.93 Å. One F lies on a 4-fold site of O, with 3 Al at 1.87 to 2.09 Å. A 6-fold site of Al is empty, 1.93 Å from the Al and 2.11 Å from the F. A 6-fold site of Al is empty, 1.92 Å from the Al and 5.47 Å from the F. The two empty sites are 3.85 Å apart. Those two atoms are 3.67 Å apart.", "largest_force_eV_per_Å": 0.03, "nearest_and_most_shifted_atoms": {"columns": "atom, x, y and z (Å from the defect's middle), Bader charge (e), and initial-state shift (eV; Al 2p, F 1s and O 1s) from its own site in the perfect crystal, or for one of the defect's own atoms from its reference", "rows": ["Al1 -0.401 0.000 -0.828 +2.51 -0.71", "F2 1.201 -0.003 2.478 -0.92 -1.59", "Al3 1.947 1.388 1.481 +2.52 -0.05", "Al4 2.030 -1.440 3.345 +2.51 -0.21", "O5 0.332 -1.474 0.156 -1.67 -0.82", "O6 -2.046 0.116 0.147 -1.67 -0.88", "O7 1.250 -0.116 -1.796 -1.67 -0.82", "O8 -1.119 1.489 -1.785 -1.67 -0.86", "O9 -1.323 -1.371 -1.788 -1.67 -0.88", "O10 0.545 1.375 0.149 -1.67 -0.73", "O11 -1.127 1.314 2.538 -1.64 -1.67", "Al12 -0.510 0.007 3.673 +2.51 -0.80", "O13 -1.156 -1.307 2.558 -1.64 -1.67", "O14 -1.946 0.010 -4.183 -1.64 -1.89", "O15 0.382 1.334 -4.185 -1.64 -1.89", "O16 0.364 -1.342 -4.192 -1.64 -1.89", "Al17 -0.404 0.003 -5.191 +2.52 -1.38", "Al18 -2.786 1.371 -4.932 +2.50 -0.95", "Al19 -0.400 -2.748 -4.943 +2.50 -0.96"]}, "references": {"F_O(+1)": "One F lies on a 4-fold site of O, with 4 Al at 1.94 to 2.18 Å."}, "primitive_cell_Å": ["-4.7596 0.0000 0.0000", "2.3798 -4.1219 0.0000", "-2.3798 1.3740 4.3321"], "supercell_matrix": [[-2, -3, -1], [0, 2, -1], [3, 0, -1]], "nearest_image_Å": 12.7}, "run_times": ["r²SCAN relaxation in VASP, with core levels and a triplet's single point, 2 runs (189 to 190 atoms): 535 to 840 s each on 16 vCPUs (AMD EPYC).", "r²SCAN relaxation of the perfect cell in VASP, with core levels and Bader charges (190 atoms): 284 s on 16 vCPUs (AMD EPYC).", "r²SCAN single point in VASP, and its Bader charges in critic2, 3 runs (189 to 190 atoms): 174 to 226 s each on 16 vCPUs (AMD EPYC).", "r²SCAN single points without a core hole and with each, in VASP, from a semilocal warm-up, 4 runs (189 to 190 atoms): 305 to 616 s each on 16 vCPUs (AMD EPYC).", "HSE06 single point without a core hole, in VASP, from a semilocal warm-up, 3 runs (189 to 190 atoms): 828 to 986 s each on 16 vCPUs (AMD EPYC, Intel Xeon).", "HSE06 single point with a core hole, in VASP, from a semilocal warm-up, 6 runs (189 to 190 atoms): 910 to 1,306 s each on 16 vCPUs (AMD EPYC, Intel Xeon).", "PBEsol single points without a core hole and with each, in VASP, from a semilocal warm-up, 4 runs (189 to 190 atoms): 177 to 398 s each on 16 vCPUs (AMD EPYC, Intel Xeon).", "PBEsol single point without a core hole, in VASP, from a semilocal warm-up (190 atoms): 63 s on 16 vCPUs (Intel Xeon)."]}